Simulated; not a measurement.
{"formula": "Sc4PdGa", "space_group": "Cm", "property": "Bader charges", "method": {"name": "r²SCAN, with Bader's analysis of the density", "program": "our DFT code", "known_error": "In our tests on over 100 crystals, our DFT code's and VASP's mean charges of an element differed by 0.01 e in the median, and by about 0.3 e at most, in perchlorates, where our DFT code's match a calculation with all the electrons."}, "notes": ["Sites are numbered by element in the order of the structure's list, and are given only where an element's atoms differ by 0.05 e or more.", "A Bader charge is not an oxidation state: in a salt it's usually smaller, and in an alloy it also counts how the atoms share the space.", "Our own script averages the atoms' charges, and gives any maximum of the density on a bond between two like atoms of a non-metal or metalloid to those atoms.", "Electrons between the atoms, as in an electride, count as an atom's unless the density has a maximum there.", "The remaining notes are on the crystal's structure and ground state.", "r²SCAN can give a metal moments that are too large, or that the real one lacks, and can choose the wrong order."], "values": {"mean_charges_e": {"Sc": 1.04, "Pd": -2.34, "Ga": -1.84}, "charges_of_unlike_sites_e": {"Sc1": 1.28, "Sc2": 1.28, "Sc3": 1.03, "Sc4": 0.59}, "mean_basin_volumes_Å3": {"Sc": 16.5, "Pd": 31.1, "Ga": 29.9}}, "structure": {"cell": {"a": 11.234, "b": 3.391, "c": 7.921, "beta": 122.67}, "sites": [["Sc", "2a", 0, 0, 0], ["Sc", "2a", 0.1805, 0, 0.7281], ["Sc", "2a", 0.4174, 0, 0.2841], ["Sc", "2a", 0.7295, 0, 0.408], ["Pd", "2a", 0.7081, 0, 0.0236], ["Ga", "2a", 0.4482, 0, 0.6734]], "relaxed_in": "r²SCAN", "starting_structure": "a calculated one from the Alexandria database"}, "ground_state": {"method": "r²SCAN", "program": "our DFT code", "energy_above_hull_meV_per_atom": 77, "magnetic_order": "ferromagnetic"}, "run_times": {"this_property": ["Our DFT code, r²SCAN single point with Bader charges (6 atoms, 810 k-points, spin-polarised): 64 s on 16 vCPUs (Intel Xeon)."]}}